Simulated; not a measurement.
{"material": "amorphous Ta₅₄Hf₄₆ oxide", "family": "amorphous high-κ oxides", "design": {"base": "Hf", "second": "Ta", "second_percent": 54, "third": null, "third_percent": 0, "fourth": null, "fourth_percent": 0, "nitrogen": 0}, "nominal_atomic_percent": {"Hf": 14.07, "O": 69.42, "Ta": 16.51}, "method": "One cell of this glass, which learned potentials quenched from the melt and DFT then relaxed. One cell's values scatter about the glass's. Springs kept the hot anions from pairing. So fast a quench leaves more disorder than a real glass has, and the composition may really crystallise or unmix. VASP then calculated the cells in r²SCAN+rVV10 at one k-point, without spin. A cell counts as relaxed if no force is over 0.15 eV/Å. A learned potential proposes how the ions follow a strain or a field, and directions in which it slides are pinned. That can leave one cell's modulus a fifth too high. The moduli are Voigt's averages, an upper bound. Neighbours are counted within 1.32 times the cation's usual distance to its three nearest anions, and their means are over the cations. The mean bond length averages each kind of bond's median. The formation energy is from the elements' crystals and molecules, whose runs had their own cutoff and k-meshes, with no correction. The electrons' responses are plain r²SCAN's. The spectrum is of independent electrons on a finer mesh, with the empty bands raised by HSE06's shift. Tauc's line is fitted where α is 30,000 to 200,000 per cm, and no gap is given where it ends well below the cells' lowest transitions. The index is at 633 nm, from ε∞ in a finite field, with that spectrum's dispersion.", "check_against_measurements": {"summary": "Against measurements on dense films and bulk glasses of oxides and oxynitrides, this method's mean error, and its root-mean-square error in a change, were: density 1% low and 5% (45 cases); Young's modulus 18% low and 21% (29 cases); index 1% high and 3% (34 cases); dielectric constant κ 3% low and 37% (76 cases); Tauc gap 13% low and 23% (31 cases, and 1 with no value). Over amorphous materials of all sorts, they were 1% high and 2% for 50 bond lengths, and 1% high and 13% for 53 coordination numbers. No formation energy or thermal conductivity was compared.", "properties": {"density": {"bar": "met", "least_change_taken_as_resolved": "12%"}, "Young's modulus": {"bar": "missed, with an error in a change of 21% (23% among films), against a bar of 11% and 64% for predicting no change", "least_change_taken_as_resolved": "26%"}, "refractive index": {"bar": "missed, with an error in a change of 4.1% among films, against a bar of 3.5% and 19% for predicting no change", "least_change_taken_as_resolved": "7%"}, "dielectric constant κ": {"bar": "missed, with an error in a change of 37% (45% among films), against a bar of 15% and 90% for predicting no change", "least_change_taken_as_resolved": "57%"}, "Tauc gap": {"bar": "missed, with an error in a change of 23%, against a bar of 9% and 39% for predicting no change", "least_change_taken_as_resolved": "26%"}, "mean bond length": {"bar": "missed, with an error in a change of 2.7% among films, against a bar of 2% and 22% for predicting no change", "least_change_taken_as_resolved": "4%"}, "mean coordination number": {"bar": "missed, with an error in a change of 13% (15% among films), against a bar of 10% and 69% for predicting no change", "least_change_taken_as_resolved": "17%"}}}, "atoms_in_the_cell": {"Hf": 13, "O": 71, "Ta": 18}, "density_g_per_cm3": 8.558, "youngs_modulus_gpa": 112.352, "mean_coordination": 6.065, "mean_bond_length_angstrom": 2.029, "formation_energy_ev_per_atom": -3.302, "bulk_modulus_gpa": 102.483, "shear_modulus_gpa": 42.645, "failures": [], "structure_from_the_learned_potential": {"cubic_cell_side_angstrom": 10.979, "positions_angstrom": {"Hf": [[0.322, 4.982, 3.712], [10.777, 6.339, 0.598], [2.33, 7.16, 8.949], [5.17, 8.107, 0.012], [5.227, 1.929, 7.983], [1.504, 10.002, 5.028], [6.601, 2.754, 5.092], [6.299, 7.837, 3.364], [5.11, 10.844, 4.757], [2.244, 10.247, 9.781], [0.12, 5.176, 7.151], [10.145, 8.616, 3.031], [7.876, 7.35, 9.029]], "O": [[3.845, 5.455, 6.112], [6.761, 6.265, 2.256], [4.645, 6.97, 4.078], [1.701, 6.475, 10.819], [6.353, 9.964, 3.367], [0.671, 7.188, 7.493], [6.637, 3.668, 3.322], [4.419, 6.294, 0.682], [1.815, 5.183, 8.373], [3.408, 8.433, 10.249], [0.762, 3.118, 7.472], [0.297, 3.037, 4.043], [9.122, 4.918, 1.102], [0.973, 8.684, 9.471], [3.979, 4.076, 2.173], [6.853, 1.163, 1.557], [5.426, 9.102, 5.964], [7.36, 2.281, 7.283], [6.024, 8.501, 8.965], [6.494, 1.831, 9.726], [0.922, 2.396, 10.542], [0.358, 10.803, 10.488], [10.47, 6.646, 2.779], [3.233, 9.063, 7.933], [8.637, 2.413, 4.645], [6.786, 10.774, 8.05], [2.698, 10.368, 0.8], [10.832, 0.485, 4.983], [9.26, 10.828, 2.966], [8.74, 9.607, 6.283], [3.38, 10.167, 3.888], [2.309, 5.435, 3.32], [10.842, 4.763, 10.096], [10.798, 8.468, 1.073], [1.02, 9.644, 3.086], [4.447, 0.053, 9.439], [9.165, 4.29, 7.574], [6.777, 4.709, 5.786], [1.234, 5.456, 5.503], [9.274, 9.083, 8.665], [9.742, 5.237, 5.194], [5.984, 3.953, 8.608], [4.691, 8.609, 1.968], [9.518, 7.271, 10.295], [9.026, 2.722, 10.127], [9.209, 6.872, 7.308], [6.925, 7.102, 10.834], [2.824, 4.242, 10.791], [4.243, 6.241, 8.544], [9.788, 1.012, 7.463], [2.359, 8.125, 5.28], [7.651, 7.287, 4.781], [5.127, 1.724, 3.855], [1.735, 0.817, 8.525], [10.657, 8.472, 5.051], [0.671, 4.596, 1.593], [5.02, 3.139, 6.401], [2.338, 7.447, 2.031], [4.63, 0.387, 6.753], [8.753, 10.215, 0.303], [6.763, 6.444, 7.455], [10.005, 2.209, 1.856], [7.86, 5.234, 9.674], [6.207, 9.915, 0.43], [4.408, 1.635, 0.915], [6.968, 0.657, 5.38], [3.539, 2.736, 8.693], [0.606, 10.004, 6.992], [6.317, 3.832, 0.707], [8.173, 8.55, 2.393], [2.121, 0.791, 5.815]], "Ta": [[8.161, 5.962, 5.916], [1.989, 3.487, 9.335], [5.617, 0.695, 10.882], [7.34, 5.365, 0.73], [0.74, 1.218, 7.034], [10.233, 9.353, 10.42], [10.459, 3.291, 0.335], [5.017, 9.617, 7.705], [10.017, 1.674, 3.737], [2.843, 9.218, 2.22], [5.36, 2.885, 2.195], [2.874, 5.535, 1.289], [7.725, 10.446, 1.907], [8.117, 0.28, 6.873], [5.257, 5.203, 7.375], [7.984, 3.502, 8.776], [3.009, 6.464, 4.809], [10.349, 8.608, 6.96]]}}, "structure_relaxed_by_dft": {"cubic_cell_side_angstrom": 10.921, "positions_angstrom": {"Hf": [[0.298, 4.923, 3.696], [10.734, 6.317, 0.598], [2.328, 7.116, 8.899], [5.142, 8.044, 0.002], [5.211, 1.905, 7.943], [1.507, 9.924, 5.007], [6.565, 2.758, 5.056], [6.254, 7.81, 3.393], [5.046, 10.816, 4.722], [2.231, 10.22, 9.71], [0.117, 5.165, 7.154], [10.075, 8.563, 3.031], [7.84, 7.307, 8.981]], "O": [[3.765, 5.417, 6.12], [6.737, 6.24, 2.283], [4.633, 6.874, 4.058], [1.696, 6.45, 10.76], [6.295, 9.929, 3.345], [0.688, 7.16, 7.471], [6.695, 3.612, 3.265], [4.424, 6.241, 0.661], [1.819, 5.149, 8.337], [3.376, 8.413, 10.211], [0.754, 3.122, 7.415], [0.341, 2.972, 4.048], [9.081, 4.902, 1.095], [0.962, 8.65, 9.425], [3.998, 4.068, 2.17], [6.79, 1.17, 1.551], [5.392, 9.028, 5.891], [7.314, 2.288, 7.226], [6.011, 8.462, 8.905], [6.48, 1.822, 9.677], [0.931, 2.357, 10.55], [0.365, 10.78, 10.425], [10.422, 6.606, 2.767], [3.197, 9.024, 7.884], [8.622, 2.378, 4.722], [6.726, 10.755, 7.985], [2.694, 10.352, 0.784], [10.779, 0.455, 5.0], [9.215, 10.755, 2.972], [8.694, 9.568, 6.237], [3.355, 10.084, 3.846], [2.285, 5.325, 3.308], [10.801, 4.701, 10.005], [10.725, 8.435, 1.077], [1.005, 9.575, 3.067], [4.407, 0.066, 9.354], [9.093, 4.281, 7.515], [6.678, 4.728, 5.697], [1.183, 5.457, 5.474], [9.198, 9.054, 8.611], [9.656, 5.162, 5.116], [5.963, 3.929, 8.572], [4.663, 8.541, 1.96], [9.505, 7.236, 10.214], [8.979, 2.673, 10.083], [9.191, 6.826, 7.274], [6.932, 7.098, 10.797], [2.791, 4.2, 10.74], [4.246, 6.231, 8.53], [9.744, 1.033, 7.431], [2.36, 8.07, 5.266], [7.666, 7.29, 4.766], [5.07, 1.746, 3.839], [1.746, 0.902, 8.49], [10.614, 8.442, 5.04], [0.661, 4.554, 1.574], [4.983, 3.13, 6.368], [2.322, 7.358, 2.059], [4.585, 0.376, 6.699], [8.695, 10.194, 0.283], [6.738, 6.397, 7.418], [9.888, 2.214, 1.884], [7.83, 5.215, 9.633], [6.156, 9.856, 0.438], [4.357, 1.656, 0.884], [6.901, 0.662, 5.328], [3.558, 2.77, 8.642], [0.636, 9.966, 6.994], [6.275, 3.81, 0.663], [8.111, 8.506, 2.356], [2.142, 0.786, 5.755]], "Ta": [[8.12, 5.918, 5.881], [1.956, 3.426, 9.277], [5.566, 0.686, 10.813], [7.295, 5.353, 0.745], [0.744, 1.225, 6.962], [10.184, 9.321, 10.36], [10.401, 3.265, 0.354], [4.991, 9.553, 7.638], [9.966, 1.646, 3.745], [2.822, 9.154, 2.179], [5.367, 2.853, 2.157], [2.87, 5.471, 1.291], [7.673, 10.387, 1.892], [8.077, 0.311, 6.806], [5.22, 5.157, 7.334], [7.937, 3.477, 8.749], [2.973, 6.397, 4.773], [10.298, 8.577, 6.946]]}}, "run_times": ["melt and quench on the learned potential PET-MAD-S 1.6, 5 runs (98 to 102 atoms): 3,656 to 4,637 s each on 4 vCPUs (Intel Xeon).", "r²SCAN+rVV10 relaxation in VASP, 6 runs (98 to 102 atoms): 381 to 978 s each on 16 vCPUs (AMD EPYC, Intel Xeon).", "r²SCAN response to a field in VASP, 4 runs (98 atoms): 1,253 to 2,201 s each on 16 vCPUs (AMD EPYC, Intel Xeon).", "r²SCAN+rVV10 force constants in VASP, 4 runs (98 atoms): 542 to 942 s each on 16 vCPUs (AMD EPYC, Intel Xeon).", "r²SCAN+rVV10 elastic constants in VASP, 6 runs (98 to 102 atoms): 823 to 1,348 s each on 16 vCPUs (AMD EPYC, Intel Xeon).", "HSE06 levels in VASP, 4 runs (98 atoms): 168 to 307 s each on 16 vCPUs (AMD EPYC, Intel Xeon).", "r²SCAN optical spectrum in VASP, 4 runs (98 atoms): 431 to 757 s each on 16 vCPUs (AMD EPYC, Intel Xeon).", "melt and quench on the learned potential PET-MAD-S 1.6 (with VASP's single points, to correct its pressure) (98 atoms): 11,894 s on 4 vCPUs (AMD EPYC)."]}